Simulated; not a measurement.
{"formula": "LiLuP2S6", "space_group": "C2/c", "property": "relaxed structure and formation energy", "method": {"name": "r²SCAN+rVV10", "program": "dft", "known_error": "On layered crystals in our tests, it missed measured formation enthalpies by 0.08 eV per atom and volumes by 1.9% on average. Its competing phases and elements may have used any of our builds. Put on one zero, their energies agreed within 0.13 meV per atom in nine of ten, but about one magnetic run in fifty ended in another state."}, "notes": ["A learned potential took the relaxation's first steps, and DFT finished it. No distortion of lower symmetry was looked for, except any that an order of spins or orbitals brings, so the crystal may be unstable against one.", "The hull is built from a list of measured and predicted phases of these elements, in the same method. Most of those were relaxed by a learned potential and then loosely by DFT, which in a few left the potential's cell as it was.", "A label such as S1 counts that element's sites, in the structure's order.", "Our list of phases has no other structure of this formula, so none was compared.", "The gap in r²SCAN+rVV10 is typically 20 to 30% too narrow, by our tests."], "structure": {"cell": {"a": 7.022, "b": 10.938, "c": 11.721, "beta": 94.63}, "sites": [["Li", "4e", 0, 0.1431, 0.25], ["Lu", "4e", 0, 0.505, 0.25], ["P", "8f", 0.1459, 0.1733, 0.7191], ["S", "8f", 0.1621, 0.3268, 0.6231], ["S", "8f", 0.1683, 0.0202, 0.6232], ["S", "8f", 0.1711, 0.3265, 0.1372]], "relaxed_in": "r²SCAN+rVV10", "before_relaxation": {"source": "a guess, made by putting other elements into another crystal's structure, and relaxing or resizing it with learned potentials", "space_group": "C2/c", "cell": {"a": 7.082, "b": 11.02, "c": 12.453, "beta": 94.59}, "sites": [["Li", "4e", 0, 0.1492, 0.25], ["Lu", "4e", 0, 0.5129, 0.25], ["P", "8f", 0.1449, 0.1658, 0.7198], ["S", "8f", 0.1585, 0.3182, 0.6291], ["S", "8f", 0.1697, 0.0142, 0.6294], ["S", "8f", 0.1718, 0.3335, 0.1463]]}}, "values": {"formation_energy_eV_per_atom": -1.035, "energy_above_hull_meV_per_atom": 0, "cohesive_energy_eV_per_atom": 4.21, "band_gap_eV": 3.14, "gap_is_direct": false, "least_direct_gap_eV": 3.29, "density_g_per_cm3": 3.23, "volume_Å3_per_atom": 22.43, "magnetic_order": "none", "dimensions_of_bonding": 2, "is_polar": false, "nearest_neighbours_Å": {"P–S": 2.03, "Li–S": 2.66, "Lu–S": 2.67}, "neighbours": {"Li": "6 S (2 at 2.66, 2 at 2.72 and 2 at 2.73 Å) [LiS₆ octahedron, angles 77 to 101°]", "Lu": "6 S (2 at 2.67, 2 at 2.68 and 2 at 2.69 Å) and 2 P at 3.16 Å [2 more P at 3.69 Å]", "P": "3 S at 2.03 Å, 1 P at 2.23 Å and 1 Lu at 3.16 Å", "S1": "1 P at 2.03 Å, 1 Lu at 2.68 Å and 1 Li at 2.72 Å", "S2": "1 P at 2.03 Å, 1 Li at 2.66 Å and 1 Lu at 2.67 Å", "S3": "1 P at 2.03 Å, 1 Lu at 2.69 Å and 1 Li at 2.73 Å"}, "shortest_distances_of_other_pairs_Å": {"Li–Lu": 3.82}, "lowest_mixture_of_other_formulas": [{"formula": "LuPS4", "space_group": "P2_1/c", "share_of_atoms": 0.6, "formation_energy_eV_per_atom": -1.168, "structure_is_from": "the Materials Project"}, {"formula": "Li4P2S6", "space_group": "P-3m1", "share_of_atoms": 0.3, "formation_energy_eV_per_atom": -1.036}, {"formula": "PS", "space_group": "P2_1/c", "share_of_atoms": 0.1, "formation_energy_eV_per_atom": -0.182, "structure_is_by_analogy": true}], "energy_above_that_mixture_meV_per_atom": -6}, "notes_on_the_results": {"notes": ["Through its 6 S, Li shares edges with 3 Lu and 2 P, and corners with 2 P. Through its 6 S, Lu shares edges with 3 Li and 2 P, and corners with 2 P. Through its 3 S, P shares edges with 1 Li and 1 Lu, and corners with 1 Li and 1 Lu.", "The strongest bonds, judged by their lengths, form layers, and the shortest contact between those is S–S at 3.61 Å.", "The formation energy is relative to bcc Li, hcp Lu (ferromagnetic in r²SCAN+rVV10, unlike the real metal; the moments lower that metal by about 25 meV per Lu atom), black P (measured enthalpies usually start from red P or else from white P, which lies higher) and orthorhombic S₈.", "The PS in the mixture lies 24 meV per atom below a measured form, which is in space group C2/c (COD 2106562).", "No moments survive from a start with parallel spins.", "The band gap is indirect, from the zone-boundary point k = (0.5, 0.5, 0) to a point near k = (0.06, 1, −0.49). The least direct gap lies at a point near k = (0.1, 1, −0.46). Here k is in the reciprocal axes of the conventional cell."]}, "run_times": {"relaxation_and_ground_state": ["The learned potential PET-MAD, first guess at the structure, which DFT may not use (20 atoms): 15 s on 4 vCPUs (Intel Xeon).", "r²SCAN+rVV10 single point (20 atoms, 24 k-points, spin-polarised): 6 s on 16 vCPUs (AMD EPYC).", "r²SCAN+rVV10 relaxation, 2 runs (20 atoms): 11 s (108 k-points, 2 steps) and 12 s (24 k-points, 8 steps) on 16 vCPUs (AMD EPYC).", "r²SCAN+rVV10 single point with band energies, 4 runs (20 atoms, 24 k-points): from 8 s (bands at 55 k-points) to 13 s (bands at 47 k-points) on 16 vCPUs, summing to 37 s.", "r²SCAN+rVV10 single point with band energies (20 atoms, 24 k-points, bands at 5 k-points): 11 s on 4 vCPUs (AMD EPYC).", "Together these used 19 vCPU-minutes."]}}